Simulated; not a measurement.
{"material": "amorphous SiO₂/largely crystalline HfO₂ with an oxide layer of U", "family": "dipole layers between amorphous silica and largely crystalline hafnia", "design": {"dopant": "U", "codopant": null, "share": 50}, "added_cations_1e14_per_cm2": {"U": 7.26}, "method": "Learned potentials made this structure. NEP89 quenched the two films, and PET-MAD relaxed them, and then, with every mass set to 25 u, melted the middle of the stack at 5000 K, held it at 3200 K for 4.5 ps, cooled it to 1400 K in 9 ps and then to 100 K, and relaxed it. r²SCAN at 500 eV (PAW, Γ point, dipole correction) then relaxed it for up to 12 steps, towards 0.12 eV/Å. Atoms tagged 0 stayed where the potentials put them, and those tagged 2 moved as one body. The undoped stacks' and crystalline oxides' values were calculated beforehand in the DFT code, with the same PAW files. A threshold shift is the vacuum step of a blank, which is the same stack with a layer of HfO₂, less this stack's.", "check_against_measurements": "This method missed its check: for six elements, differences between mean shifts were 0.32 V off, where 0.25 was allowed and predicting no change gives 0.44. That supports a large change's direction, and not its size. The other quantities are unchecked. No measured shift was compared for U.", "limits": "There is no silicon channel, gate metal or fixed charge, and the layer was put at the interface by hand. The potentials have no explicit long-range electrostatics. PET-MAD's energies favour large dipoles more than r²SCAN's do, so it probably exaggerates differences between layers. The slab's free faces can set its gap. The melt's height is fixed by an assumed volume for each oxide, which the added thickness mostly repeats.", "note": "This is one small glass. Its step scatters from glass to glass by 0.6 to 1.2 V, depending on the layer, so only the mean of many is a prediction. A state's shares are as the DFT code divides it among the atoms, and another division would give other shares.", "zero_of_the_shifts": "The blank only adds HfO₂ to HfO₂, which should shift nothing, yet its vacuum step lies 0.26 ± 0.05 V from that of the stack with no layer, for an unknown cause. So the zero of these shifts is unsure by about that much, and those from the blank were mostly more negative than the measured ones.", "threshold_shift_of_all_cells_V": {"mean": -0.264, "standard_error": 0.067, "cells": 119, "mean_from_the_stack_with_no_layer": -0.005}, "r2SCAN": {"vacuum_step_hafnia_less_silica_eV": -0.925, "slab_gap_eV": 1.272, "highest_filled_state_shares": {"O": 0.95, "Si": 0.0, "Hf": 0.05, "U": 0.0}, "lowest_empty_state_shares": {"O": 0.08, "Si": 0.0, "Hf": 0.0, "U": 0.92}, "threshold_shift_V": -0.497, "largest_force_left_eV_per_angstrom": 0.134, "dopants": {"U": {"effective_coordination_number": 5.08, "oxygen_bond_angstrom": 2.058, "share_of_its_oxygens_on_Si": 0.36, "share_of_its_oxygens_on_Hf": 0.49}}, "Si_O_Si_bridges": 39, "oxygens_on_one_Si": 18, "O_O_bonds": 0}, "structure_from_the_learned_potentials": {"cell_angstrom": [10.5, 10.5, 31.0], "elements": "O O Si O O O O O O Si Si O Si Si Si O O O Si O O O Si O O O Si Si O O Si O O O Si O Si O O Si O O O O O Si O Si O Si Si O O Si Si Si O O O O O Si O O O O Si Si O O O O Hf Hf O Hf O O Hf O Hf O O Hf Hf O Hf O Hf O O O O O O Hf O O O O O Hf O Hf O O Hf Hf O O Hf O O O O O O O O O Hf O O O O Hf O O Hf Hf Hf O O Hf O Hf Hf O O O O O Hf O U O O O O O U O O O U O O O O U O O O O O O O O U U U O O O U O", "tags": "10000100011111010100010000011110100100011101110110011100100100010010101011121212111122212122221111112211112121212221212212112212111122222222112211111111111111111111111111111111", "positions_angstrom": [[5.286, 4.206, 10.423], [2.27, 1.735, 8.676], [4.449, 5.534, 6.478], [8.019, 7.15, 5.486], [8.524, 3.012, 6.71], [0.418, 4.959, 10.798], [5.318, 6.712, 5.738], [0.569, 9.319, 8.926], [6.514, 10.289, 7.976], [2.754, 0.718, 9.942], [4.192, 4.899, 11.357], [5.946, 8.521, 10.095], [6.868, 1.129, 12.752], [8.438, 3.86, 15.007], [6.81, 8.898, 8.794], [1.729, 0.042, 11.047], [5.598, 1.404, 6.113], [8.335, 9.057, 9.404], [6.651, 0.181, 6.378], [6.735, 7.722, 7.684], [9.37, 0.597, 8.13], [8.264, 0.692, 19.918], [8.494, 4.187, 7.823], [1.124, 5.967, 8.601], [9.398, 8.479, 7.177], [2.342, 7.92, 7.455], [1.857, 1.486, 7.088], [9.674, 4.046, 10.428], [3.722, 1.541, 10.962], [9.861, 7.006, 15.452], [0.816, 0.322, 17.062], [7.057, 4.287, 8.523], [5.954, 8.182, 12.931], [2.818, 5.676, 6.384], [5.484, 4.293, 8.868], [7.81, 7.312, 17.227], [4.62, 2.615, 6.611], [8.17, 0.663, 5.941], [8.886, 5.684, 7.407], [5.629, 9.087, 11.589], [10.23, 6.507, 17.862], [6.46, 10.472, 11.705], [1.88, 10.378, 6.856], [5.002, 6.108, 12.0], [8.24, 4.754, 10.88], [1.504, 6.017, 10.21], [4.791, 5.529, 8.074], [9.03, 6.382, 16.75], [5.651, 1.243, 13.824], [1.972, 9.331, 8.09], [1.638, 6.504, 7.135], [8.031, 4.488, 13.537], [0.751, 0.909, 15.564], [4.905, 6.981, 13.347], [9.27, 1.555, 6.806], [6.573, 7.714, 6.064], [2.949, 5.323, 10.443], [0.367, 1.914, 6.529], [4.869, 4.063, 5.879], [3.03, 4.412, 17.51], [4.868, 2.918, 8.212], [9.285, 6.987, 6.524], [3.149, 9.836, 9.082], [3.423, 7.586, 13.473], [9.59, 3.572, 8.851], [6.321, 9.27, 5.591], [8.021, 3.72, 12.119], [9.541, 9.507, 8.433], [9.488, 2.928, 11.686], [3.066, 2.214, 6.291], [3.834, 3.889, 12.566], [0.346, 6.641, 6.133], [4.818, 4.324, 21.353], [8.175, 4.643, 21.287], [9.94, 0.432, 21.87], [2.994, 0.675, 23.977], [6.434, 0.273, 21.899], [8.244, 9.767, 23.498], [4.803, 9.601, 21.263], [6.492, 7.362, 25.511], [5.736, 1.82, 15.937], [8.59, 3.373, 19.435], [10.064, 5.711, 21.778], [6.476, 3.005, 18.892], [9.993, 5.923, 23.988], [2.99, 4.549, 25.462], [8.247, 3.258, 25.084], [2.949, 5.69, 21.915], [4.745, 8.51, 25.082], [6.529, 8.455, 20.849], [1.245, 7.039, 23.696], [4.742, 1.793, 23.691], [4.744, 7.041, 23.693], [2.991, 9.799, 25.445], [4.013, 2.839, 15.083], [8.143, 9.686, 21.343], [2.282, 0.388, 17.741], [5.001, 6.582, 17.37], [7.894, 10.292, 15.958], [6.209, 9.07, 18.114], [9.992, 7.361, 25.511], [2.994, 5.922, 23.988], [4.334, 0.291, 19.625], [1.264, 4.348, 21.397], [6.677, 5.058, 18.658], [9.943, 3.196, 21.581], [6.493, 5.925, 23.985], [2.963, 1.764, 20.192], [9.997, 2.108, 25.505], [3.042, 8.462, 21.714], [8.244, 8.513, 25.083], [3.056, 0.504, 21.833], [8.249, 4.517, 23.505], [1.248, 1.793, 23.686], [1.239, 9.764, 23.498], [5.504, 3.527, 17.057], [6.496, 9.805, 25.454], [1.335, 8.263, 19.792], [4.749, 9.766, 23.499], [9.998, 4.551, 25.462], [1.176, 9.559, 21.407], [2.994, 2.105, 25.511], [4.296, 8.262, 19.451], [3.004, 3.197, 21.627], [4.739, 4.515, 23.506], [4.743, 3.258, 25.086], [6.472, 5.601, 21.94], [6.494, 4.552, 25.456], [2.936, 7.007, 20.332], [4.029, 9.735, 17.873], [10.163, 6.988, 19.998], [6.606, 3.311, 20.994], [8.242, 7.042, 23.694], [9.996, 0.674, 23.978], [6.494, 2.111, 25.507], [1.244, 8.508, 25.083], [6.494, 0.676, 23.979], [2.996, 7.359, 25.514], [9.993, 9.803, 25.453], [8.245, 1.792, 23.691], [10.073, 0.981, 17.951], [1.173, 0.564, 20.09], [1.246, 3.257, 25.084], [1.244, 4.513, 23.503], [10.34, 1.476, 13.707], [0.192, 9.279, 16.93], [1.224, 8.513, 14.115], [9.899, 8.441, 21.46], [1.614, 2.425, 13.096], [2.235, 5.989, 15.546], [2.171, 8.976, 12.451], [4.621, 5.822, 20.006], [3.033, 0.177, 13.64], [8.252, 6.31, 20.056], [3.578, 1.958, 13.13], [5.107, 5.961, 14.649], [2.79, 8.289, 16.947], [8.571, 4.918, 16.217], [9.911, 3.181, 14.666], [6.239, 6.94, 18.909], [7.442, 2.691, 15.343], [4.782, 0.149, 16.369], [6.797, 1.385, 17.772], [0.143, 10.367, 12.9], [8.768, 8.866, 19.194], [6.878, 2.593, 11.997], [8.308, 0.918, 13.407], [1.487, 7.416, 11.017], [4.11, 4.949, 16.189], [8.14, 9.845, 17.675], [9.952, 1.875, 19.972], [4.562, 2.979, 19.654], [1.241, 3.0, 19.75], [4.013, 9.254, 11.569], [1.19, 7.57, 16.123], [1.327, 5.738, 19.933]]}, "structure_after_r2SCAN": {"cell_angstrom": [10.5, 10.5, 31.0], "elements": "O O Si O O O O O O Si Si O Si Si Si O O O Si O O O Si O O O Si Si O O Si O O O Si O Si O O Si O O O O O Si O Si O Si Si O O Si Si Si O O O O O Si O O O O Si Si O O O O Hf Hf O Hf O O Hf O Hf O O Hf Hf O Hf O Hf O O O O O O Hf O O O O O Hf O Hf O O Hf Hf O O Hf O O O O O O O O O Hf O O O O Hf O O Hf Hf Hf O O Hf O Hf Hf O O O O O Hf O U O O O O O U O O O U O O O O U O O O O O O O O U U U O O O U O", "tags": "10000100011111010100010000011110100100011101110110011100100100010010101011121212111122212122221111112211112121212221212212112212111122222222112211111111111111111111111111111111", "positions_angstrom": [[5.29, 4.406, 10.436], [2.27, 1.735, 8.676], [4.449, 5.534, 6.478], [8.019, 7.15, 5.486], [8.524, 3.012, 6.71], [0.217, 5.091, 10.829], [5.318, 6.712, 5.738], [0.569, 9.319, 8.926], [6.514, 10.289, 7.976], [2.824, 0.748, 9.881], [4.0, 4.841, 11.284], [5.88, 8.442, 10.036], [6.679, 1.072, 12.575], [7.971, 3.762, 14.865], [6.81, 8.898, 8.794], [1.825, 0.267, 11.09], [5.598, 1.404, 6.113], [8.331, 9.056, 9.41], [6.651, 0.181, 6.378], [6.735, 7.722, 7.684], [9.37, 0.597, 8.13], [7.462, 0.558, 19.649], [8.494, 4.187, 7.823], [1.124, 5.967, 8.601], [9.398, 8.479, 7.177], [2.342, 7.92, 7.455], [1.857, 1.486, 7.088], [9.551, 4.099, 10.416], [3.904, 1.56, 10.791], [9.273, 6.912, 15.121], [0.169, 0.222, 16.878], [7.057, 4.287, 8.523], [5.836, 7.96, 12.841], [2.818, 5.676, 6.384], [5.484, 4.293, 8.868], [7.147, 7.312, 16.87], [4.62, 2.615, 6.611], [8.17, 0.663, 5.941], [8.886, 5.684, 7.407], [5.567, 8.947, 11.548], [9.571, 6.511, 17.553], [6.482, 10.271, 11.663], [1.88, 10.378, 6.856], [4.276, 6.259, 11.938], [8.085, 4.765, 10.804], [1.452, 5.936, 10.19], [4.791, 5.529, 8.074], [8.38, 6.385, 16.44], [5.362, 1.158, 13.546], [1.972, 9.331, 8.09], [1.638, 6.504, 7.135], [7.551, 4.339, 13.377], [0.269, 0.933, 15.437], [4.608, 6.98, 13.342], [9.27, 1.555, 6.806], [6.573, 7.714, 6.064], [2.728, 4.946, 10.323], [0.367, 1.914, 6.529], [4.869, 4.063, 5.879], [2.464, 4.167, 17.123], [4.868, 2.918, 8.212], [9.285, 6.987, 6.524], [3.149, 9.836, 9.082], [3.312, 7.863, 13.712], [9.59, 3.572, 8.851], [6.321, 9.27, 5.591], [7.753, 3.652, 11.94], [9.541, 9.507, 8.433], [9.305, 2.945, 11.628], [3.066, 2.214, 6.291], [3.81, 3.771, 12.471], [0.346, 6.641, 6.133], [3.994, 4.151, 21.079], [7.37, 4.481, 21.014], [9.105, 0.275, 21.556], [2.178, 0.506, 23.68], [5.638, 0.062, 21.589], [7.428, 9.598, 23.201], [3.987, 9.445, 21.0], [5.677, 7.193, 25.214], [5.325, 1.587, 15.705], [7.774, 3.231, 19.22], [9.247, 5.542, 21.465], [5.715, 2.777, 18.733], [9.178, 5.754, 23.691], [2.174, 4.38, 25.165], [7.431, 3.089, 24.787], [2.136, 5.51, 21.614], [3.929, 8.341, 24.785], [5.732, 8.239, 20.547], [0.429, 6.87, 23.399], [3.926, 1.624, 23.394], [3.928, 6.872, 23.396], [2.176, 9.63, 25.148], [3.631, 2.65, 14.791], [7.361, 9.52, 21.06], [1.596, 0.31, 17.642], [4.335, 6.345, 17.149], [6.908, 10.213, 15.694], [5.453, 8.933, 17.868], [9.176, 7.192, 25.214], [2.178, 5.753, 23.691], [3.647, 0.179, 19.371], [0.471, 4.192, 21.106], [5.853, 4.864, 18.591], [9.156, 3.022, 21.324], [5.677, 5.756, 23.688], [2.173, 1.581, 19.868], [9.182, 1.939, 25.208], [2.228, 8.28, 21.456], [7.428, 8.344, 24.786], [2.274, 0.316, 21.51], [7.433, 4.348, 23.208], [0.432, 1.624, 23.389], [0.423, 9.596, 23.201], [4.96, 3.336, 16.806], [5.68, 9.636, 25.157], [0.548, 8.136, 19.508], [3.933, 9.597, 23.202], [9.183, 4.382, 25.165], [0.39, 9.388, 21.134], [2.178, 1.936, 25.214], [3.505, 8.133, 19.186], [2.187, 3.011, 21.308], [3.923, 4.346, 23.208], [3.927, 3.089, 24.789], [5.673, 5.469, 21.595], [5.678, 4.383, 25.159], [2.135, 6.863, 20.058], [3.365, 9.632, 17.625], [9.396, 6.859, 19.712], [5.793, 3.111, 20.814], [7.426, 6.873, 23.397], [9.18, 0.505, 23.681], [5.678, 1.942, 25.21], [0.428, 8.34, 24.786], [5.678, 0.507, 23.682], [2.18, 7.19, 25.217], [9.177, 9.634, 25.156], [7.429, 1.624, 23.394], [9.33, 0.774, 17.68], [0.369, 0.418, 19.849], [0.431, 3.088, 24.787], [0.428, 4.344, 23.206], [10.102, 1.576, 13.554], [-0.382, 9.184, 16.534], [0.796, 8.285, 13.707], [9.116, 8.271, 21.196], [1.404, 2.511, 12.893], [1.704, 5.909, 15.32], [2.058, 8.963, 12.392], [3.798, 5.69, 19.751], [2.612, 0.11, 13.64], [7.495, 6.178, 19.721], [3.31, 1.836, 12.871], [4.78, 5.814, 14.496], [2.14, 8.207, 16.683], [7.941, 4.894, 16.012], [9.514, 3.223, 14.57], [5.5, 6.765, 18.804], [7.037, 2.57, 15.275], [4.087, 0.112, 16.148], [6.137, 1.165, 17.602], [-0.057, 10.495, 12.708], [7.996, 8.74, 18.942], [6.714, 2.447, 11.681], [8.081, 1.03, 13.354], [1.646, 7.345, 10.958], [3.616, 4.762, 15.902], [7.336, 9.704, 17.402], [9.164, 1.709, 19.734], [3.776, 2.843, 19.368], [0.411, 2.842, 19.454], [3.966, 9.28, 11.614], [0.596, 7.463, 15.805], [0.538, 5.587, 19.637]]}, "run_times": ["melt and quench of 2 cells with the learned potential PET-MAD, 64 runs (176 atoms): 2,322 to 5,152 s each on 4 vCPUs (AMD EPYC, Intel Xeon).", "r²SCAN relaxation, 127 runs (176 atoms): 468 to 9,899 s each on 16 vCPUs (AMD EPYC, Intel Xeon).", "HSE06 single point, 4 runs (176 atoms): 691 to 1,403 s each on 16 vCPUs (AMD EPYC, Intel Xeon)."]}